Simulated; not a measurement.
{"formula": "LaPt3Si", "space_group": "I4mm", "property": "Bader charges", "method": {"name": "r²SCAN, with Bader's analysis of the density", "program": "our DFT code", "known_error": "In our tests on over 100 crystals, our DFT code's and VASP's mean charges of an element differed by 0.01 e in the median, and by about 0.3 e at most, in perchlorates, where our DFT code's match a calculation with all the electrons."}, "notes": ["Sites are numbered by element in the order of the structure's list, and are given only where an element's atoms differ by 0.05 e or more.", "A Bader charge is not an oxidation state: in a salt it's usually smaller, and in an alloy it also counts how the atoms share the space.", "Our own script averages the atoms' charges, and gives any maximum of the density on a bond between two like atoms of a non-metal or metalloid to those atoms.", "Electrons between the atoms, as in an electride, count as an atom's unless the density has a maximum there.", "The values leave out spin–orbit coupling."], "values": {"mean_charges_e": {"La": 1.7, "Pt": -1.05, "Si": 1.46}, "charges_of_unlike_sites_e": {"Pt1": -1.26, "Pt2": -0.95}, "mean_basin_volumes_Å3": {"La": 19.4, "Pt": 21.5, "Si": 9.2}}, "structure": {"cell": {"a": 4.119, "c": 10.981}, "sites": [["La", "2a", 0, 0, 0], ["Pt", "2a", 0, 0, 0.4215], ["Pt", "4b", 0, 0.5, 0.2456], ["Si", "2a", 0, 0, 0.633]], "relaxed_in": "r²SCAN", "starting_structure": "a calculated one from the Alexandria database"}, "ground_state": {"method": "r²SCAN", "program": "our DFT code", "energy_above_hull_meV_per_atom": 15, "magnetic_order": "none"}, "notes_on_the_results": {"notes": ["The remaining notes are on the crystal's structure and ground state.", "The crystal lies 15 meV per atom above another structure of this formula, one from the Materials Project in space group P4mm."]}, "run_times": {"this_property": ["Our DFT code, r²SCAN single point with Bader charges (5 atoms, 864 k-points): 22 s on 4 vCPUs (AMD EPYC)."]}}